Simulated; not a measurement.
{"formula": "LiPN2", "space_group": "I-42d", "property": "surface energy and band edges", "of": {"face": "(1 1 0)", "termination": "N, with LiP at 0.26 Å beneath it as cut"}, "method": {"name": "r²SCAN on a slab, with HSE06 for the band edges that are marked so", "program": "dft", "known_error": "In our tests on ten faces, ionisation energies were on average 0.4 eV off in HSE06 and 0.8 in r²SCAN, and up to 1.1 and 1.7 too low (MgO), and seven faces' affinities 0.3 and 0.4 eV off on average, and up to 0.9 and 1.2; the surface energy is untested."}, "notes": ["The band edges are the crystal's own, and leave out the face's states in the gap.", "The cut breaks 8.6 Li–N (2.09 Å) and 8.6 P–N (1.64 Å) bonds per nm², for the two new faces together.", "The slab is bare and stoichiometric. A learned potential (PET-OMat) chose its cut and starting positions, from which r²SCAN relaxed it, with its middle held. A reconstruction may have been missed.", "The remaining notes are on the crystal's structure and ground state.", "The gap in r²SCAN is typically 20 to 30% too narrow, by our tests."], "structure": {"cell": {"a": 4.527, "c": 7.252}, "sites": [["Li", "4a", 0, 0, 0], ["P", "4b", 0, 0, 0.5], ["N", "8d", 0.3314, 0.25, 0.125]], "relaxed_in": "r²SCAN", "starting_structure": "a measured one from the Crystallography Open Database", "slab": {"atoms": 48, "thickness_A": 19.2, "surface_cell": {"a": 4.84, "b": 4.84, "gamma": 97.1}}}, "values": {"surface_energy_J_per_m2": 2.08, "ionisation_energy_eV": 6.82, "electron_affinity_eV": 2.47, "ionisation_energy_hse06_eV": 7.43, "electron_affinity_hse06_eV": 2.29, "gap_at_face_eV": 3.42, "filled_surface_states_above_valence_top_eV": 0.5, "empty_surface_states_below_conduction_bottom_eV": 0.43, "tensile_surface_stress_averaged_over_directions_N_per_m": -0.2, "outer_atoms_move_out_from_slab_middle_A": {"N": 0.09}}, "ground_state": {"method": "r²SCAN", "program": "dft", "energy_above_hull_meV_per_atom": 0, "magnetic_order": "none"}, "run_times": {"this_property": ["The learned potential PET-OMat, first guess at the structure, which DFT may not use (8 atoms): 7 s on 4 vCPUs (Intel Xeon).", "The learned potential PET-OMat, screening and relaxations of candidate slabs, 3 runs (at most 128 atoms): from 1.7 min (1 face) to 13 min (13 faces) on 16 vCPUs, summing to 17 min.", "r²SCAN relaxation in a fixed cell (32 atoms, 16 k-points, cell with vacuum, 7 steps): 69 s on 4 vCPUs (Intel Xeon Platinum 8488C).", "r²SCAN single point, 3 runs: from 4 s (8 atoms, 200 k-points) to 40 s (32 atoms, 25 k-points, cell with vacuum) on 4 vCPUs, summing to 81 s.", "r²SCAN relaxation in a fixed cell, 5 runs (cell with vacuum): from 11 s (24 atoms, 16 k-points, 7 steps) to 50 s (80 atoms, 8 k-points, 8 steps) on 16 vCPUs (Intel Xeon), summing to 2.5 min.", "r²SCAN single point, 12 runs: from 13 s (48 atoms, 25 k-points, cell with vacuum) to 3.7 min (80 atoms, 84 k-points, cell with vacuum) on 16 vCPUs, summing to 12 min.", "r²SCAN single point, 8 runs: from 8 s (8 atoms, 175 k-points) to 33 s (48 atoms, 6 k-points, cell with vacuum) on 4 vCPUs (Intel Xeon), summing to 2.4 min.", "r²SCAN single point with band energies, 3 runs (cell with vacuum): from 25 s (48 atoms, 25 k-points, bands at 38 k-points) to 55 s (80 atoms, 15 k-points, bands at 22 k-points) on 16 vCPUs, summing to 1.8 min.", "r²SCAN single point with band energies, 2 runs (8 atoms, bands at 1 k-point): 4 s (75 k-points) and 6 s (5×5×5 k-mesh) on 4 vCPUs (Intel Xeon).", "HSE06 single point with band energies (8 atoms, 75 k-points, bands at 3 k-points): 7 s on 16 vCPUs (AMD EPYC).", "HSE06 single point, 3 runs (cell with vacuum): from 16 s (24 atoms, 9 k-points) to 29 s (48 atoms, 6 k-points) on 16 vCPUs, summing to 65 s.", "Together these used 9.6 vCPU-hours.", "These runs were for 6 cuts of its faces together."]}}